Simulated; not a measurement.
{"subject": "Diffusion of one Mn adatom on Pt(100)", "series": ["Adatoms on Pt(100), in which the adatom changes", "Mn adatoms on metals' fcc (100) faces, in which the substrate's metal changes"], "substrate": "The cell has Pt₈₀ and one adatom, in 11.10 × 11.10 Å at 90°, and is 23.4 Å high. It was cut from the fcc crystal (a = 3.926 Å in r²SCAN+rVV10), with close-packed rows along x, and its lowest 32 atoms are held. The clean slab was relaxed in each semilocal method, also from one random shake, which found nothing lower by over 0.02 eV. No other reconstruction was tried, whatever the real face does.", "method": {"r²SCAN+rVV10": "Plane-wave PAW in the DFT code, with a cutoff of 570 eV (the middle of a smooth one), 3 × 3 k-points centred on Γ, Gaussian smearing of 0.15 eV extrapolated to zero, and a dipole correction. Spin is collinear, with a free moment. Each site and saddle is converged to 0.03 eV/Å on DFT's own forces, and each saddle's DFT curvature along its path is negative or nearly zero, unless a doubt says otherwise. Forces had an SCF tolerance of 1e-6 eV an atom, which is looser than the default. Each energy had the default, and the program's search for lower electronic states.", "PBEsol": "Converged in the same way at its own lattice constant (-0.2%), with a cutoff of 420 eV. Its points began at r²SCAN+rVV10's, and it had no search of its own for other sites or paths.", "RPBE": "Converged in the same way at its own lattice constant (+1.7%), with a cutoff of 420 eV. r²SCAN+rVV10's points didn't give its barriers, so it had a search of its own, from those paths.", "search": "The learned potential PET-OMat-S v1.0.0, corrected to this case's 51 r²SCAN+rVV10 points, proposed the structures. From 5 unlike places it found 1 site and traced 1 path between sites, and 2 exchanges with one surface atom, of which DFT followed the lowest if it came within about 0.6 eV of the hops. Every energy here is DFT's, but which sites a saddle joins, and the stability of each point in other directions, rest on that corrected potential.", "left_out": "The energies have no zero-point or thermal part, and no spin–orbit coupling. The cell is neutral, and the surface has no defects but those named."}, "known_errors": ["Against 87 measured barriers on flat faces, mostly of metals, r²SCAN+rVV10's median error is 26% (0.08 eV), more often too high than too low, which misses our mark of 20%. Between cases that share an adatom or a substrate and differ by over 0.1 eV, it has the right order in 169 of 186 pairs, with a mean error of 47% of the mean difference. The measurements have errors too, and those of different laboratories sometimes differ severalfold. On the 67 that all three have, the median errors are 25% in r²SCAN+rVV10, 26% in PBEsol and 19% in RPBE.", "Against 26 measured adsorption energies of metal atoms, nearly all on metals, r²SCAN+rVV10's median error is 26% (0.53 eV; always guessing the measured median gives 15%), and it binds too strongly in 21. That misses our mark of 10%.", "A harder search from other starts, begun on another potential, was made for 24 random cases of this sort. It changed none of 31 barriers by over 0.03 eV, and 2 more had a value in only one of the searches. Rearranged structures are only met by chance, and it met one over 0.1 eV below the usual search's lowest in 1 of those cases. In one its lowest site was 1.6 eV (20%) higher.", "In 15 random cases on flat metals, two more layers with a finer k-mesh and more vacuum changed barriers by a mean of 0.01 eV (2% of their mean size) and at most 0.03 eV, and adsorption energies by a mean of 0.04 eV (1% or less of their mean size) and at most 0.14 eV. In 1 case the larger cell gave no barrier. In one more the two cells' lowest sites were unlike structures, 2.8 eV apart.", "In 11 random cases on flat metals, a wider cell changed barriers by a mean of 0.01 eV (3% of their mean size) and at most 0.07 eV, and adsorption energies by a mean of 0.04 eV (1% of their mean size) and at most 0.11 eV. In one more the two cells' lowest sites were unlike structures, 1.1 eV apart."], "meanings": "An adsorption energy is from the clean slab and the free atom, and is negative where the atom binds. A barrier for hopping is the highest saddle on the lowest route that was found from the adatom's lowest site to a copy of it, less that site's energy. A structure counts as rearranged, and not as a site, if an atom of the slab has left its place, or if the adatom lies over 2 Å below where it would touch the slab from above (by covalent radii). In an exchange the adatom takes a surface atom's place, and that atom becomes the adatom. Its barrier also counts from the lowest site.", "energies_eV": {"barrier for hopping, in the easiest direction": {"r²SCAN+rVV10": 0.901, "PBEsol": 0.97, "RPBE": 0.827}, "barrier for exchange with a surface atom": {"r²SCAN+rVV10": 0.762, "PBEsol": 0.734, "RPBE": 0.544}, "adsorption energy": {"r²SCAN+rVV10": -5.043, "PBEsol": -5.209, "RPBE": -4.199}}, "agreement_between_methods": ["The barrier for hopping spans 0.143 eV among these 3 methods, or 16% of their mean size.", "The adsorption energy spans 1.010 eV among these 3 methods, or 21% of their mean size.", "Of the easiest hop and exchange, exchange is lower in r²SCAN+rVV10, PBEsol and RPBE.", "They agree on the sign of each energy that more than one of them gives."], "rates_per_second": {"about": "At 25, 100, 250 and 400 °C, for crossing one copy of that saddle from the site that its barrier counts from, by transition-state theory with no tunnelling or recrossing. Every method takes r²SCAN+rVV10's prefactors, which treat the adatom alone, on a held slab, as a quantum harmonic oscillator. The prefactors haven't been checked against measurements, and an error of 0.1 eV in a barrier changes a rate 49-fold at 25 °C and 5.6-fold at 400 °C.", "hopping, in the easiest direction": {"prefactor": "4.0e12, 4.0e12, 4.0e12, 4.0e12 (from vibrations of 4.7, 4.7 and 5.7 THz at the site, and 4.7 and 6.6 THz across the saddle)", "r²SCAN+rVV10": "2.4e-3, 2.7e0, 8.3e3, 7.1e5", "PBEsol": "1.6e-4, 3.2e-1, 1.8e3, 2.2e5", "RPBE": "4.2e-2, 2.7e1, 4.3e4, 2.6e6", "fastest_over_slowest": "2.6e2, 85, 24, 12"}, "exchange with a surface atom": {"prefactor": "4.0e12, 4.0e12, 4.0e12, 4.0e12 (assumed to be that for hopping in the easiest direction, so these rates may be tenfold off or more)", "r²SCAN+rVV10": "5.3e-1, 2.0e2, 1.8e5, 7.8e6", "PBEsol": "1.6e0, 4.9e2, 3.4e5, 1.3e7", "RPBE": "2.6e3, 1.8e5, 2.3e7, 3.4e8", "fastest_over_slowest": "4.8e3, 8.8e2, 1.3e2, 43"}}, "routes_in_r²SCAN+rVV10": {"barrier for hopping, in the easiest direction": "Routes of this height span the whole plane. On the corrected potential one of them has 1 move, of 2.8 Å, and advances by (0.0, 2.8) Å.", "barrier for exchange with a surface atom": "On the corrected potential the Pt atom that is pushed out ends 4.0 Å from where the adatom was."}, "sites_and_saddles_in_r²SCAN+rVV10": {"lowest site": {"place": "a fourfold hollow", "nearest_neighbours_A": "4 Pt at 2.55", "height_over_the_clean_slab's_outermost_atom_A": 1.62, "most_displaced_atom_of_the_slab": "Pt, by 0.10 Å", "adatom's_Bader_charge_e": 0.95, "adatom's_Hirshfeld_moment_muB": 4.44, "cell's_moment_muB": 4.37, "change_in_the_work_function_eV": -0.56, "atoms_around_the_adatom_A": "Mn 0.00 0.00 0.00; Pt -1.43 -1.43 -1.55; Pt -1.43 1.43 -1.55; Pt 1.44 -1.43 -1.55; Pt 1.44 1.43 -1.55; Pt 0.00 0.00 -3.48"}, "saddle of the hop": {"energy_over_the_lowest_site_eV": 0.901, "place": "a bridge", "nearest_neighbours_A": "2 Pt at 2.43", "height_over_the_clean_slab's_outermost_atom_A": 1.95, "most_displaced_atom_of_the_slab": "Pt, by 0.12 Å", "adatom's_Bader_charge_e": 0.9, "adatom's_Hirshfeld_moment_muB": 4.66, "cell's_moment_muB": 4.69, "change_in_the_work_function_eV": -0.84, "adatom's_rough_share_of_the_motion_along_the_path": 0.95, "atoms_around_the_adatom_A": "Mn 0.00 0.00 0.00; Pt -1.50 0.00 -1.90; Pt 1.50 0.00 -1.91; Pt 1.39 2.77 -1.92; Pt 1.39 -2.77 -1.92; Pt -1.39 -2.77 -1.92; Pt -1.39 2.77 -1.92; Pt 0.00 -1.38 -3.84; Pt 0.00 1.38 -3.84"}, "saddle of the exchange": {"energy_over_the_lowest_site_eV": 0.762, "nearest_neighbours_A": "1 Pt at 2.45, 2 Pt at 2.47, 1 Pt at 2.72", "height_over_the_clean_slab's_outermost_atom_A": 1.13, "most_displaced_atom_of_the_slab": "Pt, by 1.47 Å, with its neighbours 1 Mn at 2.45, 2 Pt at 2.51 Å", "adatom's_Bader_charge_e": 0.97, "adatom's_Hirshfeld_moment_muB": 4.18, "cell's_moment_muB": 2.87, "change_in_the_work_function_eV": -0.23, "adatom's_rough_share_of_the_motion_along_the_path": 0.32, "atoms_around_the_adatom_A": "Mn 0.00 0.00 0.00; Pt -1.73 -1.73 -0.14; Pt -1.07 1.95 -1.09; Pt 1.95 -1.07 -1.09; Pt 1.77 1.77 -1.05; Pt 0.36 0.36 -2.90; Pt -2.33 0.40 -2.94; Pt 0.40 -2.33 -2.94; Pt -3.89 -0.88 -1.10; Pt -0.88 -3.89 -1.10"}, "end of the exchange": {"nearest_neighbours_A": "1 Pt at 2.57, 1 Pt at 2.72, 2 Pt at 2.76, 2 Pt at 2.77, 1 Pt at 2.87, 2 Pt at 2.95", "height_over_the_clean_slab's_outermost_atom_A": 0.17, "most_displaced_atom_of_the_slab": "Pt, by 2.58 Å, with its neighbours 1 Mn at 2.57, 2 Pt at 2.59, 1 Pt at 2.61 Å", "place": "in the place of the atom that it pushed out", "adatom's_Bader_charge_e": 1.08, "adatom's_Hirshfeld_moment_muB": 4.27, "cell's_moment_muB": 5.81, "change_in_the_work_function_eV": -0.29, "atoms_around_the_adatom_A": "Mn 0.00 0.00 0.00; Pt -1.49 -1.49 1.47; Pt 1.29 1.29 -2.02; Pt -1.43 1.27 -1.99; Pt 1.27 -1.43 -1.99; Pt -0.07 2.77 -0.17; Pt 2.77 -0.07 -0.17; Pt -1.45 -1.45 -2.00; Pt -2.95 -0.04 -0.10; Pt -0.04 -2.95 -0.10; Pt 2.71 2.71 -0.17; Pt -2.85 2.72 -0.15; Pt 2.72 -2.85 -0.15; Pt -0.08 -0.08 -4.01; Pt -2.94 -2.94 -0.14"}}, "in_the_other_searches": {"RPBE": {"lowest site": {"place": "a fourfold hollow", "nearest_neighbours_A": "4 Pt at 2.56", "size_of_the_adatom's_moment_muB": 4.25}, "saddle of the easiest hop": {"place": "a bridge", "nearest_neighbours_A": "2 Pt at 2.44", "size_of_the_adatom's_moment_muB": 4.49}}}, "clean_surface": {"work_function_eV": {"r²SCAN+rVV10": 5.83, "PBEsol": 5.8, "RPBE": 5.51}, "top_layer's_d_band_centre_from_the_Fermi_level_eV": {"r²SCAN+rVV10": {"Pt": -2.22}}}, "free_atom": {"moment_muB": {"r²SCAN+rVV10": 5.0, "PBEsol": 5.0, "RPBE": 5.0}}, "run_times": ["r²SCAN+rVV10 relaxation of a bulk metal in the DFT code (1 atoms): 10 s on 8 vCPUs (AMD EPYC).", "r²SCAN+rVV10 relaxation of a clean slab (80 atoms): 942 s on 16 vCPUs (AMD EPYC).", "search for sites and paths on the learned potential PET-OMat-S v1.0.0 (81 atoms): 66 s on 8 vCPUs (Intel Xeon).", "r²SCAN+rVV10 single points that steer the search in the DFT code, 3 runs (81 atoms): 20 to 21 s each on one H100.", "search for sites and paths on the learned potential PET-OMat-S v1.0.0, corrected to the DFT points so far, 8 runs (81 atoms): 79 to 236 s each on 8 vCPUs (AMD EPYC, Intel Xeon).", "r²SCAN+rVV10 points that settle a minimum, and its search for lower states, in the DFT code, 2 runs (81 atoms): 122 to 164 s each on one H100.", "r²SCAN+rVV10 points that settle a saddle, and its search for lower states, in the DFT code, 3 runs (81 atoms): 63 to 213 s each on one H100.", "r²SCAN+rVV10 single point of a clean slab, with the search for lower states, in the DFT code (80 atoms): 872 s on 16 vCPUs (AMD EPYC).", "r²SCAN+rVV10 states of a free atom in the DFT code (1 atoms): 38 s on 8 vCPUs (AMD EPYC).", "r²SCAN+rVV10 single points for the adatom's vibrations in the DFT code, 2 runs (81 atoms): 46 to 58 s each on one H100.", "PBEsol relaxation of a bulk metal in the DFT code (1 atoms): 7 s on 8 vCPUs (AMD EPYC).", "PBEsol relaxation of a clean slab, 2 runs (80 atoms): 21 to 359 s each on 16 vCPUs (AMD EPYC).", "PBEsol single point of a clean slab, with the search for lower states, in the DFT code (80 atoms): 288 s on 16 vCPUs (AMD EPYC).", "PBEsol states of a free atom in the DFT code (1 atoms): 10 s on 8 vCPUs (AMD EPYC).", "PBEsol points that settle a minimum, and its search for lower states, in the DFT code (81 atoms): 37 s on one H100.", "PBEsol points that settle a saddle, and its search for lower states, in the DFT code, 2 runs (81 atoms): 36 to 86 s each on one H100.", "RPBE relaxation of a bulk metal in the DFT code (1 atoms): 8 s on 8 vCPUs (AMD EPYC).", "RPBE relaxation of a clean slab, 2 runs (80 atoms): 20 to 306 s each on 16 vCPUs (AMD EPYC).", "RPBE single point of a clean slab, with the search for lower states, in the DFT code (80 atoms): 298 s on 16 vCPUs (AMD EPYC).", "RPBE states of a free atom in the DFT code (1 atoms): 13 s on 8 vCPUs (AMD EPYC).", "RPBE points that settle a minimum, and its search for lower states, in the DFT code, 4 runs (81 atoms): 45 to 91 s each on one H100.", "RPBE points that settle a saddle, and its search for lower states, in the DFT code, 3 runs (81 atoms): 41 to 59 s each on one H100.", "RPBE single points that steer the search in the DFT code, 3 runs (81 atoms): 11 to 16 s each on one H100."]}